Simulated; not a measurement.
{"formula": "NdNiB5O10", "space_group": "P2_1/c", "property": "electric field gradients and quadrupole couplings", "method": {"name": "r²SCAN+U (U = 2.4 eV on Ni)", "program": "our DFT code", "known_error": "In our tests on 74 crystals, none a known magnet or with a U, 83 quadrupole couplings lay typically 10% from the measured ones, but small ones can be far off, and in four salts with nearly degenerate d orbitals Fe's Mössbauer splittings were mostly 1.6 to 3 times too large."}, "notes": ["The gradients are for atoms at rest. Vzz is the tensor's principal value of largest size. A coupling is the size of eQVzz/h, for the isotope's tabulated quadrupole moment Q (Stone, IAEA, INDC(NDS)-0833, 2021). A site's number counts its element's sites in the structure's order.", "The gradient at Ni is less sure than the known error says. In our repeats of gradients over 0.3 × 10²¹ V/m² that passed our other checks, our DFT code's and VASP's sizes differed by over a quarter at 17 of 48 sites of Ni and 12 of 44 of Ir, against 4% of all others.", "The gradients are those of the magnetic state, whose order, uneven filling of the orbitals or slight distortion can give a site a gradient or an asymmetry that the structure's symmetry forbids. Where it makes a site's atoms differ, the largest is given. An NQR line leaves out the hyperfine field of that order, which would split it.", "Any hyperfine field from the 4f moments of Nd is left out.", "The remaining notes are on the crystal's structure and ground state.", "Nd is calculated as trivalent, with its 4f electrons held in the core, so their moment and levels are left out. Its PAW file is pslibrary's, regenerated with an added f projector that was set by agreement with VASP.", "In our tests on oxides of divalent Mn or Ni, the gap in r²SCAN with a U was mostly too narrow, by up to 1.8 eV.", "r²SCAN+U can choose the wrong magnetic order, or give one to a crystal that really has none."], "caution": "Some of these results are doubtful; see the notes after them.", "structure": {"cell": {"a": 8.628, "b": 7.585, "c": 12.453, "beta": 130.37}, "sites": [["Nd", "4e", 0.0552, 0.181, 0.2352], ["Ni", "4e", 0.4748, 0.5882, 0.8723], ["B", "4e", 0.0907, 0.6752, 0.6078], ["B", "4e", 0.157, 0.5982, 1.0001], ["B", "4e", 0.2753, 0.0344, 0.0548], ["B", "4e", 0.348, 0.5785, 0.2603], ["B", "4e", 0.4819, 0.1871, 0.913], ["O", "4e", 0.0291, 0.7241, 0.987], ["O", "4e", 0.0912, 0.1074, 0.9183], ["O", "4e", 0.1195, 0.5493, 0.8822], ["O", "4e", 0.2014, 0.7108, 0.2335], ["O", "4e", 0.2333, 0.5264, 0.6481], ["O", "4e", 0.3183, 0.5364, 0.1306], ["O", "4e", 0.3202, 0.0879, 0.8055], ["O", "4e", 0.3252, 0.624, 0.5098], ["O", "4e", 0.4286, 0.1515, 0.4308], ["O", "4e", 0.4494, 0.1534, 0.1339]], "relaxed_in": "r²SCAN+U (U = 2.4 eV on Ni)", "starting_structure": "a measured one from the Crystallography Open Database"}, "values": {"sites": {"Nd": {"Vzz_1e21_V_per_m2": null}, "Ni": {"Vzz_1e21_V_per_m2": -3.58, "asymmetry": 0.9, "isotope": "61Ni", "quadrupole_coupling_size_MHz": 14.0, "highest_NQR_line_MHz": 7.91}, "B1": {"Vzz_1e21_V_per_m2": 0.162, "asymmetry": 0.52, "Vzz_axis": "at 56° to its shortest bond (to O)", "isotope": "11B", "quadrupole_coupling_size_MHz": 0.159, "highest_NQR_line_MHz": 0.083}, "B2": {"Vzz_1e21_V_per_m2": 2.55, "asymmetry": 0.36, "Vzz_axis": "at 88° to its shortest bond (to O)", "isotope": "11B", "quadrupole_coupling_size_MHz": 2.5, "highest_NQR_line_MHz": 1.28}, "B3": {"Vzz_1e21_V_per_m2": -0.33, "asymmetry": 0.46, "Vzz_axis": "at 18° to its shortest bond (to O)", "isotope": "11B", "quadrupole_coupling_size_MHz": 0.32, "highest_NQR_line_MHz": 0.165}, "B4": {"Vzz_1e21_V_per_m2": 0.35, "asymmetry": 0.44, "Vzz_axis": "at 75° to its shortest bond (to O)", "isotope": "11B", "quadrupole_coupling_size_MHz": 0.346, "highest_NQR_line_MHz": 0.179}, "B5": {"Vzz_1e21_V_per_m2": 2.63, "asymmetry": 0.18, "Vzz_axis": "at 90° to its shortest bond (to O)", "isotope": "11B", "quadrupole_coupling_size_MHz": 2.58, "highest_NQR_line_MHz": 1.3}, "O1": {"Vzz_1e21_V_per_m2": 8.23, "asymmetry": 0.29, "isotope": "17O", "quadrupole_coupling_size_MHz": 5.1, "highest_NQR_line_MHz": 1.5}, "O2": {"Vzz_1e21_V_per_m2": 8.75, "asymmetry": 0.56, "isotope": "17O", "quadrupole_coupling_size_MHz": 5.42, "highest_NQR_line_MHz": 1.54}, "O3": {"Vzz_1e21_V_per_m2": -5.36, "asymmetry": 0.98, "isotope": "17O", "quadrupole_coupling_size_MHz": 3.32, "highest_NQR_line_MHz": 0.88}, "O4": {"Vzz_1e21_V_per_m2": 8.31, "asymmetry": 0.68, "isotope": "17O", "quadrupole_coupling_size_MHz": 5.14, "highest_NQR_line_MHz": 1.43}, "O5": {"Vzz_1e21_V_per_m2": -7.88, "asymmetry": 0.89, "isotope": "17O", "quadrupole_coupling_size_MHz": 4.88, "highest_NQR_line_MHz": 1.31}, "O6": {"Vzz_1e21_V_per_m2": -7.88, "asymmetry": 0.77, "isotope": "17O", "quadrupole_coupling_size_MHz": 4.88, "highest_NQR_line_MHz": 1.34}, "O7": {"Vzz_1e21_V_per_m2": 7.72, "asymmetry": 0.4, "isotope": "17O", "quadrupole_coupling_size_MHz": 4.78, "highest_NQR_line_MHz": 1.39}, "O8": {"Vzz_1e21_V_per_m2": 8.36, "asymmetry": 0.39, "isotope": "17O", "quadrupole_coupling_size_MHz": 5.17, "highest_NQR_line_MHz": 1.51}, "O9": {"Vzz_1e21_V_per_m2": -6.74, "asymmetry": 0.52, "isotope": "17O", "quadrupole_coupling_size_MHz": 4.17, "highest_NQR_line_MHz": 1.19}, "O10": {"Vzz_1e21_V_per_m2": -10.4, "asymmetry": 0.61, "isotope": "17O", "quadrupole_coupling_size_MHz": 6.44, "highest_NQR_line_MHz": 1.82}}}, "ground_state": {"method": "r²SCAN+U", "program": "our DFT code", "energy_above_hull_meV_per_atom": 0, "magnetic_order_without_4f_moments": "ferromagnetic", "kind_of_order_is_decided_in_this_method": false}, "notes_on_the_results": {"notes": ["In 10²¹ V/m², Vzz comes out as −20.9 (asymmetry 0.35) at Nd. That isn't given as a value, since the 4f electrons are frozen as a round shell, which leaves out their own gradient.", "By Löwdin's projections, B2's p orbital along the axis of Vzz holds 0.53 electrons, and the two across it 0.63 each on average; B4's p orbital along the axis of Vzz holds 0.58 electrons, and the two across it 0.58 each on average; B5's p orbital along the axis of Vzz holds 0.52 electrons, and the two across it 0.63 each on average. These counts move charge from anions to cations, so they compare only between sites with like neighbours, and to about 0.03 electron. In our tests an imbalance of under 0.2 electron followed the gradient poorly.", "Where the asymmetry is near 1, Vzz's sign and axis say little.", "The remaining notes are on the crystal's structure and ground state.", "The magnetic order is undecided, since the lowest states are too close to rank with confidence."]}, "run_times": {"this_property": ["Our DFT code, r²SCAN+U single point with electric field gradients (68 atoms, 75 k-points, spin-polarised): 2.4 min on 16 vCPUs (AMD EPYC).", "Our DFT code, r²SCAN+U single point (68 atoms, 75 k-points, spin-polarised): 3.1 min on 16 vCPUs (AMD EPYC).", "Together these used 89 vCPU-minutes."]}}